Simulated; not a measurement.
{"formula": "BaPd2Ge2", "space_group": "I4/mmm", "property": "optical response and colour of a metal", "method": {"name": "r²SCAN", "program": "dft", "known_error": "In our tests on 21 metals, its reflectance near 633 nm missed the measured one by 4 percentage points in the median, but by 19 to 28 in copper, TiN and AuAl₂, and in an earlier test by 38 in VN."}, "notes": ["The spectrum is that of independent particles, without local fields or spin–orbit coupling. The free electrons' damping isn't calculated, but taken as 0.1 eV. The transitions between bands are smeared by 0.1 eV, and their lifetimes, which would smooth peaks and dips, are left out.", "A reflectance is a flat surface's at normal incidence, and the colour is that of its mirror reflection in daylight. They and ε are means over polarisations. The film is free-standing and has that mean ε, and the sunlight is AM1.5G. The sphere is far smaller than the wavelength, and a value for a range is a mean over photon energy.", "The lowest plasmon is taken as the first energy at which ε₁ rises through zero with an ε₂ under 2, or under 5 if that zero is sharp. The strongest peak of energy loss can lie far higher. Over 8 eV ε₁ often grazes zero, so the plasmon can be many eV wide, and another zero could have counted. Its energy hasn't been tested against measurement."], "caution": "The crystal's structure or ground state is in some doubt; see the notes after the results.", "values": {"unscreened_plasma_energy_of_free_electrons_eV": 4.9, "least_unscreened_plasma_energy_over_polarisations_eV": 3.87, "polarisation_of_plasmon_and_onset": "across c", "lowest_plasmon_eV": 11.79, "interband_onset_eV": null, "reflectance_percent": {"450 nm": 41, "550 nm": 62, "633 nm": 63, "650 nm": 63}, "permittivity_at_633_nm": {"ε1": -8.7, "ε2": 16}, "interband_ε2": {"0.5 eV": 18, "0.75 eV": 12, "1 eV": 10, "1.25 eV": 13, "1.5 eV": 21, "2 eV": 15, "3 eV": 5.3, "5 eV": 7.2}, "plasmonic_quality_−ε1/ε2_at_633_nm": 0.54, "colour_CIELAB": {"L*": 82, "a*": -4, "b*": 19, "C*": 19}, "sunlight_absorbed_by_an_opaque_piece_percent": 42, "daylight_through_a_10_nm_film_percent": 39, "width_of_hyperbolic_range_eV": 0.0, "absorption_of_a_small_sphere_in_water_um2_per_um3": {"400 to 700 nm": 31, "700 to 1350 nm": 7.6}, "mean_interband_ε2_from_800_to_2500_nm": 14}, "structure": {"cell": {"a": 4.447, "c": 11.267}, "sites": [["Ba", "2a", 0, 0, 0], ["Pd", "4d", 0, 0.5, 0.25], ["Ge", "4e", 0, 0, 0.3527]], "relaxed_in": "r²SCAN", "starting_structure": "a calculated one from the Open Quantum Materials Database"}, "ground_state": {"method": "r²SCAN", "program": "dft", "energy_above_hull_meV_per_atom": 29, "magnetic_order": "none"}, "notes_on_the_results": {"notes": ["The free electrons' plasma energy is 4.90 eV (5.3 across c and 3.9 along c). The plasmon is given for light polarised across c, where the crystal conducts best. That polarisation's ε₁ first rises through zero at 1.33 eV, but with an ε₂ of 10 that is too damped to count as a plasmon. The lowest zero that is sharp, or has little loss, is the plasmon at 11.79 eV. By axis, the lowest plasmons are: none under 8 eV (a zero at 1.33 eV is too damped) across c and 2.87 eV (a zero at 0.94 eV is too damped) along c.", "Up to 8 eV, the mean ε₂ of the transitions between bands has local peaks of 22 at 1.6 eV and 7.5 at 4.9 eV. For light polarised across c, the ε₂ of the transitions between bands is already over 1 at 0.3 eV, the lowest energy that is looked at, so no onset is given. A clear window, in which it stays under 1 just above the plasmon, is looked for only where the plasmon lies under 5 eV.", "At 633 nm, by axis, ε is −6.3 + 16i across c and −14 + 15i along c. Depending on the polarisation, it reflects 59% across c and 71% along c, a contrast of 11 points by the unrounded values.", "Between 0.5 and 5 eV, a small sphere of it in water absorbs with its most prominent peak at 2.62 eV, where its cross-section for each volume is 54 μm² per μm³ and ε is −3.2 + 3.0i for the polarisation that absorbs most. The sphere's plasmon needs ε₁ near −3.5 and a small ε₂.", "From 5.42 eV to 6.20 eV, ε₁ is negative for one polarisation and positive for another, and that is the widest of several such stretches. But to count as hyperbolic it has to be larger in size than ε₂ in both, and no such range is 0.05 eV wide. Within that stretch it comes nearest at 5.89 eV, where ε is −0.80 + 5.1i across c and 0.91 + 5.8i along c.", "The remaining notes are on the crystal's structure and ground state.", "The crystal lies 29 meV per atom above another structure of this formula, one from Alexandria in space group Cmcm."]}, "run_times": {"this_property": ["r²SCAN single point with independent-particle optics (5 atoms, 512 k-points, 86 bands, k·p interpolation between the k-points): 29 s on 4 vCPUs (AMD EPYC)."]}}